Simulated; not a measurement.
{"formula": "PdHfF6", "space_group": "R-3", "property": "orbital make-up of the electronic states", "method": {"name": "r²SCAN, with Löwdin's projections of the states", "program": "our DFT code", "known_error": "In our tests on 61 crystals, our DFT code and VASP agreed within 0.05 eV on a centre and 1 point on a share nine times in ten, but another choice of orbitals often changes a share by 10 to 60% of itself, and typically moves a centre by 0.1 eV, or by 0.3 for an early metal's d and 0.7 for a metal's p."}, "notes": ["Our DFT code projects the states on free atoms' orbitals, made orthogonal by Löwdin's method, and our own script averages over energy, so counts and shares are approximate.", "A shell's centre is the mean energy of the middle 80% of its filled states, over all its element's atoms, and its marks are the means around their 10% and 90% points. Its count includes its share of the bonds, so a formally empty shell has one too.", "What a shell has below the lowest energy that is counted, as in the 2s bands of N, O and F, is left out, so its count can be short.", "Energies are from the valence-band top, and states are counted down to −12 eV. A shell may have gaps between its marks, so its centre is a mean and needn't be a level. Weight in a distant band can pull a mark far out, and the centre too.", "The shares of the highest filled and the lowest empty state are means over any states that are degenerate with them. Those within 0.3 eV can differ, since a flatter band nearby can outweigh that state.", "The rest of the states lies in shells that aren't named, such as most elements' outer s, or in no orbital, as between the atoms. Most metals' empty p shells aren't projected on, so their neighbours' counts and shares take in part of that weight.", "These states are calculated without spin–orbit coupling, which would split Hf 5d.", "The remaining notes are on the crystal's structure and ground state.", "r²SCAN can choose the wrong magnetic order, or give one to a crystal that really has none."], "caution": "The crystal's structure or ground state is in some doubt; see the notes after the results.", "values": {"filled_shells": {"Pd 4d": {"electrons_per_atom": 8.2, "centre_eV": -1.22, "lower_mark_eV": -4.7, "upper_mark_eV": -0.1}, "Hf 5d": {"electrons_per_atom": 1.4, "centre_eV": -4.39, "lower_mark_eV": -5.6, "upper_mark_eV": -2.7}, "F 2p": {"electrons_per_atom": 5.6, "centre_eV": -3.47, "lower_mark_eV": -5.1, "upper_mark_eV": -2.2}}, "shares_within_0.3_eV_of_the_valence_band_top_percent": {"Pd 4d": 72, "F 2p": 25, "Hf 5d": 1, "the rest": 3}, "shares_within_0.3_eV_of_the_conduction_band_bottom_percent": {"Pd 4d": 78, "F 2p": 16, "Hf 5d": 2, "the rest": 5}, "shares_of_the_highest_filled_state_percent": {"Pd 4d": 60, "F 2p": 36, "the rest": 3}, "shares_of_the_lowest_empty_state_percent": {"Pd 4d": 78, "F 2p": 14, "Hf 5d": 3, "the rest": 5}}, "structure": {"cell": {"a": 5.351, "c": 14.697}, "sites": [["Pd", "3a", 0, 0, 0], ["Hf", "3b", 0, 0, 0.5], ["F", "18f", 0.0135, 0.3792, 0.2458]], "relaxed_in": "r²SCAN", "starting_structure": "a calculated one, made by putting other elements into a structure from the Materials Project or the Crystallography Open Database and relaxing it with the learned potential PET-OMat"}, "ground_state": {"method": "r²SCAN", "program": "our DFT code", "energy_above_hull_meV_per_atom": 36, "magnetic_order": "antiferromagnetic"}, "notes_on_the_results": {"notes": ["The remaining notes are on the crystal's structure and ground state.", "Without a U, the gap in r²SCAN of a compound with moments on an open d shell can be several times too narrow."]}, "run_times": {"this_property": ["Our DFT code, r²SCAN single point with density of states (16 atoms, 90 k-points, 1,008-point k-mesh for the density of states, spin-polarised): 76 s on 16 vCPUs (AMD EPYC)."]}}